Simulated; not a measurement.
{"formula": "Mg6AlO8", "space_group": "Fm-3m", "property": "magnetocrystalline anisotropy and orbital moments", "method": {"name": "r²SCAN with spin–orbit coupling, by second variation with a local stand-in for r²SCAN's exchange–correlation kernel in the spins' response", "program": "dft", "known_error": "On 20 ferromagnetic metals in our tests, given their measured structures and orders, it had the measured easy direction for 15 and the anisotropy constant within a factor of two for 10, but another order can reverse its sign."}, "notes": ["These values belong to the calculated collinear order, which may well not be the real one, and another order would have others.", "The finest k-mesh has 343 points, with 89 empty bands and a smearing of 0.1 eV.", "By its cubic symmetry the crystal has no anisotropy of second order.", "An element's sites are numbered as they come in the structure.", "The remaining notes are on the crystal's structure and ground state.", "r²SCAN can give a metal moments that are too large, or that the real one lacks, and can choose the wrong order."], "caution": "The crystal's structure or ground state is in some doubt; see the notes after the results.", "values": {"anisotropy_constant_MJ_per_m3": null}, "structure": {"cell": {"a": 8.354}, "sites": [["Mg", "24d", 0, 0.25, 0.25], ["Al", "4a", 0, 0, 0], ["O", "8c", 0.25, 0.25, 0.25], ["O", "24e", 0.2283, 0, 0]], "relaxed_in": "r²SCAN", "starting_structure": "a calculated one from the Alexandria database"}, "ground_state": {"method": "r²SCAN", "program": "dft", "energy_above_hull_meV_per_atom": 111, "magnetic_order": "ferromagnetic", "kind_of_order_is_decided_in_this_method": false}, "notes_on_the_results": {"notes": ["None of the figures below is given as a value, since it is an oxide or a halide that comes out as a metal, which is often false and then spoils the anisotropy.", "Spin–orbit coupling is added to the collinear state by second variation. In r²SCAN the spin moments within atomic spheres are O1 0.07, O2 0.11 μB. The net spin moment gives μ₀M = 0.07 T.", "Orbital moments within atomic spheres, in second variation, with the spins along a, and positive where parallel to the atom's spin: O2 0.002 μB.", "The remaining notes are on the crystal's structure and ground state.", "The magnetic order is undecided, since the lowest states are too close to rank with confidence.", "The ground state's Fermi level lies about 0.2 eV below a gap of about 6.0 eV, with 1 hole between them for every 15 atoms. The crystal's carriers and moments are those of holes in its anions' p bands. A functional without exact exchange spreads such holes too far, and so can a hybrid on the same symmetric structure. A real crystal would probably trap them, on single anions or in bonds between two, and not be a magnetic metal."]}, "run_times": {"this_property": ["r²SCAN single point with force-theorem magnetic anisotropy (15 atoms, 7×7×7 k-mesh, spin-polarised): 41 s on 4 vCPUs (AMD EPYC)."]}}